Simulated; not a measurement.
{"formula": "RhIrPt2", "space_group": "I-4m2", "property": "plasma frequency and Fermi velocity", "method": {"name": "r²SCAN", "program": "The DFT code and BoltzTraP2 26.3.1", "known_error": "In our tests on 28 metals, its plasma frequencies missed the measured ones by 13% in the median and were mostly too high, most of all in the magnets Fe and FeSn, at 1.7 and 2.6 times the measured."}, "notes": ["BoltzTraP2 interpolated the bands from 2041 irreducible k-points. The sums over the Fermi surface are at 300 K, without spin–orbit coupling. The plasma frequency is Drude's, unscreened. All electrons are taken to have one mean free path λ, which isn't calculated. Correlations that make electrons heavier are left out."], "structure": {"cell": {"a": 3.876, "c": 7.771}, "sites": [["Rh", "2a", 0, 0, 0], ["Ir", "2c", 0, 0.5, 0.25], ["Pt", "2b", 0, 0, 0.5], ["Pt", "2d", 0, 0.5, 0.75]], "relaxed_in": "r²SCAN", "starting_structure": "a calculated one from the Alexandria database"}, "values": {"plasma_frequency_eV": 7.05, "rms_fermi_velocity_1e5_m_per_s": 4.79, "resistivity_times_mean_free_path_1e-16_ohm_m2": 5.22, "lowest_plasma_frequency_eV": 5.5, "highest_plasma_frequency_eV": 7.7, "resistivity_times_mean_free_path_along_best_axis_1e-16_ohm_m2": 4.54, "resistivity_times_mean_free_path_along_worst_axis_1e-16_ohm_m2": 7.4}, "ground_state": {"method": "r²SCAN", "program": "dft", "energy_above_hull_meV_per_atom": 42, "magnetic_order": "none"}, "notes_on_the_results": {"notes": ["The plasma frequency is 7.70 eV in the ab plane and 5.50 along c, with a root mean square of 7.05. On their own k-mesh, these sums have 1.21 states per eV and atom at the Fermi level.", "The resistivity times λ is 4.54 × 10⁻¹⁶ Ω m² in the ab plane and 7.40 along c, with a harmonic mean of 5.22."]}, "run_times": {"this_property": ["r²SCAN single point with band energies, 6 runs (4 atoms, 800 k-points): from 8 s (bands at 114 k-points) to 48 s (bands at 725 k-points) on 4 vCPUs, summing to 2.5 min.", "r²SCAN single point with band energies, 2 runs (4 atoms, 800 k-points): 14 s (bands at 1,021 k-points) and 15 s (bands at 1,020 k-points) on 16 vCPUs (Intel Xeon).", "BoltzTraP2, band interpolation and Boltzmann transport, 4 runs (4 atoms, 7 bands): from 8 s (114 irreducible k-points) to 49 s (2,041 irreducible k-points) on 4 vCPUs (AMD EPYC), summing to 84 s.", "Together these used 23 vCPU-minutes."]}}